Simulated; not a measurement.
{"formula": "K2H7P3O9", "space_group": "P-1", "property": "electric field gradients and quadrupole couplings", "method": {"name": "r²SCAN", "program": "dft", "known_error": "In our tests on 74 crystals, 83 quadrupole couplings of various elements lay typically 10% from the measured ones, and within 25% four times in five, though small ones can be far off."}, "notes": ["The gradients are for atoms at rest. Vzz is the tensor's principal value of largest size. A coupling is the size of eQVzz/h, for the isotope's tabulated quadrupole moment Q (Stone, IAEA, INDC(NDS)-0833, 2021). A site's number counts its element's sites in the structure's order.", "Our tests had no ²H. Where water or a CH₃, NH₃ or NH₄ group turns, a measured coupling is an average, and can be far smaller.", "The remaining notes are on the crystal's structure and ground state.", "The gap in r²SCAN is typically 20 to 30% too narrow, by our tests."], "caution": "Some of these results are doubtful; see the notes after them.", "values": {"sites": {"K1": {"Vzz_1e21_V_per_m2": 0.99, "asymmetry": 0.04, "Vzz_axis": "at 88° to its shortest bond (to O)", "isotope": "39K", "quadrupole_coupling_size_MHz": 1.44, "highest_NQR_line_MHz": 0.72}, "K2": {"Vzz_1e21_V_per_m2": -1.03, "asymmetry": 0.54, "Vzz_axis": "at 28° to its shortest bond (to O)", "isotope": "39K", "quadrupole_coupling_size_MHz": 1.5, "highest_NQR_line_MHz": 0.786}, "H1": {"Vzz_1e21_V_per_m2": 1.68, "asymmetry": 0.01, "isotope": "2H", "quadrupole_coupling_size_MHz": 0.116, "highest_NQR_line_MHz": 0.088}, "H2": {"Vzz_1e21_V_per_m2": 2.04, "asymmetry": 0.12, "isotope": "2H", "quadrupole_coupling_size_MHz": 0.141, "highest_NQR_line_MHz": 0.11}, "H3": {"Vzz_1e21_V_per_m2": 2.68, "asymmetry": 0.12, "isotope": "2H", "quadrupole_coupling_size_MHz": 0.185, "highest_NQR_line_MHz": 0.145}, "H4": {"Vzz_1e21_V_per_m2": 2.48, "asymmetry": 0.13, "isotope": "2H", "quadrupole_coupling_size_MHz": 0.172, "highest_NQR_line_MHz": 0.134}, "H5": {"Vzz_1e21_V_per_m2": 1.69, "asymmetry": 0.02, "isotope": "2H", "quadrupole_coupling_size_MHz": 0.117, "highest_NQR_line_MHz": 0.088}, "H6": {"Vzz_1e21_V_per_m2": 1.72, "asymmetry": 0.01, "isotope": "2H", "quadrupole_coupling_size_MHz": 0.119, "highest_NQR_line_MHz": 0.089}, "H7": {"Vzz_1e21_V_per_m2": 1.95, "asymmetry": 0.14, "isotope": "2H", "quadrupole_coupling_size_MHz": 0.135, "highest_NQR_line_MHz": 0.106}, "P1": {"Vzz_1e21_V_per_m2": 3.88, "asymmetry": 0.11}, "P2": {"Vzz_1e21_V_per_m2": 4.3, "asymmetry": 0.98}, "P3": {"Vzz_1e21_V_per_m2": 4.51, "asymmetry": 0.51}, "O1": {"Vzz_1e21_V_per_m2": 7.46, "asymmetry": 0.26, "isotope": "17O", "quadrupole_coupling_size_MHz": 4.62, "highest_NQR_line_MHz": 1.37}, "O2": {"Vzz_1e21_V_per_m2": 7.86, "asymmetry": 0.14, "isotope": "17O", "quadrupole_coupling_size_MHz": 4.87, "highest_NQR_line_MHz": 1.45}, "O3": {"Vzz_1e21_V_per_m2": 11.1, "asymmetry": 0.79, "isotope": "17O", "quadrupole_coupling_size_MHz": 6.86, "highest_NQR_line_MHz": 1.88}, "O4": {"Vzz_1e21_V_per_m2": 6.64, "asymmetry": 0.05, "isotope": "17O", "quadrupole_coupling_size_MHz": 4.11, "highest_NQR_line_MHz": 1.23}, "O5": {"Vzz_1e21_V_per_m2": 7.2, "asymmetry": 0.07, "isotope": "17O", "quadrupole_coupling_size_MHz": 4.46, "highest_NQR_line_MHz": 1.34}, "O6": {"Vzz_1e21_V_per_m2": 10.7, "asymmetry": 0.66, "isotope": "17O", "quadrupole_coupling_size_MHz": 6.65, "highest_NQR_line_MHz": 1.86}, "O7": {"Vzz_1e21_V_per_m2": 7.61, "asymmetry": 0.28, "isotope": "17O", "quadrupole_coupling_size_MHz": 4.71, "highest_NQR_line_MHz": 1.39}, "O8": {"Vzz_1e21_V_per_m2": 10.7, "asymmetry": 0.77, "isotope": "17O", "quadrupole_coupling_size_MHz": 6.61, "highest_NQR_line_MHz": 1.82}, "O9": {"Vzz_1e21_V_per_m2": 10.9, "asymmetry": 0.82, "isotope": "17O", "quadrupole_coupling_size_MHz": 6.73, "highest_NQR_line_MHz": 1.83}}}, "structure": {"cell": {"a": 7.601, "b": 8.504, "c": 8.984, "alpha": 78.63, "beta": 67.39, "gamma": 87.57}, "sites": [["K", "2i", 0.0871, 0.0784, 0.152], ["K", "2i", 0.1842, 0.5972, 0.0971], ["H", "2i", 0.1549, 0.5885, 0.5035], ["H", "2i", 0.202, 0.2554, 0.6355], ["H", "2i", 0.2497, 0.9146, 0.4222], ["H", "2i", 0.3531, 0.2949, 0.2503], ["H", "2i", 0.4243, 0.5186, 0.6628], ["H", "2i", 0.4293, 0.9147, 0.6239], ["H", "2i", 0.4485, 0.8228, 0.2101], ["P", "2i", 0.0337, 0.7189, 0.5158], ["P", "2i", 0.3558, 0.3658, 0.7555], ["P", "2i", 0.4398, 0.8955, 0.7785], ["O", "2i", 0.0035, 0.2406, 0.6408], ["O", "2i", 0.1338, 0.3213, 0.3228], ["O", "2i", 0.1521, 0.8601, 0.5299], ["O", "2i", 0.178, 0.3747, 0.9013], ["O", "2i", 0.2465, 0.9078, 0.9072], ["O", "2i", 0.3362, 0.264, 0.6354], ["O", "2i", 0.401, 0.9895, 0.2388], ["O", "2i", 0.4711, 0.7038, 0.2026], ["O", "2i", 0.4933, 0.2825, 0.1878]], "relaxed_in": "r²SCAN", "starting_structure": "a measured one from the Crystallography Open Database"}, "ground_state": {"method": "r²SCAN", "program": "dft", "energy_above_hull_meV_per_atom": 18, "magnetic_order": "none"}, "notes_on_the_results": {"notes": ["Where the asymmetry is near 1, Vzz's sign and axis say little."]}, "run_times": {"this_property": ["r²SCAN single point with electric field gradients (42 atoms, 80 k-points): 13 s on 16 vCPUs (AMD EPYC)."]}}